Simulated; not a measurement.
{"formula": "TaSi2", "space_group": "P6_422", "property": "surface energy and work function", "of": {"face": "(1 0 -1 0)", "terminations": ["half a plane of Si, with Ta at 0.66 Å beneath it as cut", "half a plane of Si, with Si at 0.65 Å beneath it as cut"]}, "method": {"name": "r²SCAN on a slab", "program": "dft", "known_error": "In our r²SCAN tests, work functions were 0.2 eV too low on average and up to 0.7 (37 faces of 16 crystals), and five elements' mean surface energies within 21% of measurement; compounds' are untested."}, "notes": ["The surface stress is rough: in our test on one face of a metal, it went from 0.8 to 1.9 N/m with the mesh and the thickness.", "The cut leaves half of one plane on each side, and a face that ends in a whole plane can have very different values.", "The cut breaks 31.9 Ta–Si (2.60 to 2.83 Å), 19.2 Si–Si (2.55 to 2.83 Å) and 6.4 Ta–Ta (3.24 Å) bonds per nm², for the two new faces together.", "The slab's two sides differ, so its energy and stress are their means, and any pair of numbers is in the order of the terminations.", "The slab is bare and stoichiometric. A learned potential (PET-OMat) chose its cut and starting positions, from which r²SCAN relaxed it, with its middle held. A reconstruction may have been missed, and no other thickness was tried.", "The values leave out spin–orbit coupling."], "values": {"mean_surface_energy_J_per_m2": 2.29, "work_function_eV": [4.34, 4.58], "mean_tensile_surface_stress_averaged_over_directions_N_per_m": 1.5, "outer_atoms_move_out_from_slab_middle_A": [{"Si": -0.09}, {"Si": -0.31}]}, "measured": ["Measured on TaSi2 (P6222): work function 4.71 eV (298 K)."], "structure": {"cell": {"a": 4.78, "c": 6.555}, "sites": [["Ta", "3c", 0.5, 0, 0], ["Si", "6i", 0.1583, 0.3166, 0]], "relaxed_in": "r²SCAN", "starting_structure": "a measured one from the Crystallography Open Database", "slab": {"atoms": 27, "thickness_A": 12.4, "surface_cell": {"a": 4.78, "b": 6.55, "gamma": 90.0}}}, "ground_state": {"method": "r²SCAN", "program": "dft", "energy_above_hull_meV_per_atom": 0, "magnetic_order": "none"}, "notes_on_the_results": {"notes": ["Another cut of this face gives 2.42 J/m², as the mean of its two sides.", "Another cut of this face gives 2.4 J/m²."]}, "run_times": {"this_property": ["The learned potential PET-OMat, first guess at the structure, which DFT may not use (9 atoms): 9 s on 4 vCPUs (Intel Xeon).", "The learned potential PET-OMat, screening and relaxations of candidate slabs, 4 runs (at most 112 atoms): from 24 s (1 face) to 4.0 min (14 faces) on 16 vCPUs, summing to 5.9 min.", "r²SCAN relaxation in a fixed cell, 6 runs (cell with vacuum): from 61 s (18 atoms, 64 k-points, 8 steps) to 10 min (54 atoms, 24 k-points, 7 steps) on 16 vCPUs (AMD EPYC), summing to 24 min.", "r²SCAN single point, 7 runs: from 17 s (18 atoms, 144 k-points, cell with vacuum) to 93 s (27 atoms, 84 k-points, cell with vacuum) on 16 vCPUs, summing to 5.6 min.", "r²SCAN single point, 3 runs (9 atoms): from 17 s (1,440 k-points) to 77 s (1,596 k-points) on 4 vCPUs (AMD EPYC), summing to 2.4 min.", "Together these used 9.6 vCPU-hours.", "These runs were for 6 cuts of its faces together."]}}